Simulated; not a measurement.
{"formula": "HfGa", "space_group": "I4_1/amd", "property": "orbital make-up of the electronic states", "method": {"name": "r²SCAN, with Löwdin's projections of the states", "program": "our DFT code", "known_error": "In our tests on 61 crystals, our DFT code and VASP agreed within 0.05 eV on a centre and 1 point on a share nine times in ten, but another choice of orbitals often changes a share by 10 to 60% of itself, and typically moves a centre by 0.1 eV, or by 0.3 for an early metal's d and 0.7 for a metal's p."}, "notes": ["Our DFT code projects the states on free atoms' orbitals, made orthogonal by Löwdin's method, and our own script averages over energy, so counts and shares are approximate.", "A shell's centre is the mean energy of the middle 80% of its filled states, over all its element's atoms, and its marks are the means around their 10% and 90% points. Its count includes its share of the bonds, so a formally empty shell has one too.", "Energies are from the Fermi level, and states are counted down to −17 eV. A shell may have gaps between its marks, so its centre is a mean and needn't be a level. Weight in a distant band can pull a mark far out, and the centre too.", "Densities of states are of both spins, and are converged to about 5%, except beside narrow peaks and in dips. Those at the Fermi level are averaged over about 0.1 eV, so beside a steep edge they take in its tail.", "The rest of the states lies in shells that aren't named, such as most elements' outer s, or in no orbital, as between the atoms. Most metals' empty p shells aren't projected on, so their neighbours' counts and shares take in part of that weight.", "These states are calculated without spin–orbit coupling, which would split Hf 5d."], "values": {"filled_shells": {"Hf 5d": {"electrons_per_atom": 3.0, "centre_eV": -1.84, "lower_mark_eV": -5.9, "upper_mark_eV": -0.4}, "Ga 4s": {"electrons_per_atom": 1.0, "centre_eV": -6.97, "lower_mark_eV": -9.5, "upper_mark_eV": -3.3}, "Ga 4p": {"electrons_per_atom": 2.4, "centre_eV": -2.81, "lower_mark_eV": -7.1, "upper_mark_eV": -0.9}}, "states_at_the_fermi_level_per_eV_per_atom": 0.39, "mean_states_per_eV_per_atom_in_ranges_from_the_fermi_level": {"−1.5 to 0 eV": 0.74, "−0.3 to 0 eV": 0.44, "0 to 0.3 eV": 0.46, "0 to 1.5 eV": 0.35}, "shares_at_the_fermi_level_percent": {"Hf 5d": 85, "Ga 4p": 12, "the rest": 3}, "states_at_the_fermi_level_per_eV_per_atom_of_its_element": {"Hf 5d": 0.67, "Ga 4s": 0.003, "Ga 4p": 0.091}}, "structure": {"origin_choice": 2, "cell": {"a": 3.821, "c": 20.182}, "sites": [["Hf", "8e", 0, 0.25, 0.0727], ["Ga", "8e", 0, 0.25, 0.21]], "relaxed_in": "r²SCAN", "starting_structure": "a calculated one from the Alexandria database"}, "ground_state": {"method": "r²SCAN", "program": "our DFT code", "energy_above_hull_meV_per_atom": 0, "magnetic_order": "none"}, "notes_on_the_results": {"notes": ["Within 1.5 eV of the Fermi level the density of states, per eV and atom and averaged over about 0.1 eV, is highest (0.98) at −0.70 eV. It stays above half of that from −2.08 to −0.23 eV, which reaches beyond those 1.5 eV. Within 1.5 eV of the Fermi level it is lowest (0.18) at +1.25 eV."]}, "run_times": {"this_property": ["Our DFT code, r²SCAN single point with density of states (8 atoms, 10×10×10 k-mesh, 18×18×18 k-mesh for the density of states): 66 s on 16 vCPUs (Intel Xeon)."]}}